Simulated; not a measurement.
{"formula": "In8Se", "space_group": "I4/mmm", "property": "optical response and colour of a metal", "method": {"name": "r²SCAN", "program": "dft", "known_error": "In our tests on 21 metals, its reflectance near 633 nm missed the measured one by 4 percentage points in the median, but by 19 to 28 in copper, TiN and AuAl₂, and in an earlier test by 38 in VN."}, "notes": ["The spectrum is that of independent particles, without local fields or spin–orbit coupling. The free electrons' damping isn't calculated, but taken as 0.1 eV. The transitions between bands are smeared by 0.1 eV, and their lifetimes, which would smooth peaks and dips, are left out.", "A reflectance is a flat surface's at normal incidence, and the colour is that of its mirror reflection in daylight. They and ε are means over polarisations. The film is free-standing and has that mean ε, and the sunlight is AM1.5G. The sphere is far smaller than the wavelength, and a value for a range is a mean over photon energy.", "The lowest plasmon is taken as the first energy at which ε₁ rises through zero with an ε₂ under 2, or under 5 if that zero is sharp. The strongest peak of energy loss can lie far higher. Over 8 eV ε₁ often grazes zero, so the plasmon can be many eV wide, and another zero could have counted. Its energy hasn't been tested against measurement."], "structure": {"cell": {"a": 11.672, "c": 3.499}, "sites": [["In", "8h", 0.3472, 0.3472, 0], ["In", "8i", 0.3342, 0, 0], ["Se", "2a", 0, 0, 0]], "relaxed_in": "r²SCAN", "starting_structure": "a calculated one from the Alexandria database"}, "values": {"unscreened_plasma_energy_of_free_electrons_eV": 5.85, "least_unscreened_plasma_energy_over_polarisations_eV": 5.52, "polarisation_of_plasmon_and_onset": "along c", "lowest_plasmon_eV": 11.67, "interband_onset_eV": null, "reflectance_percent": {"450 nm": 77, "550 nm": 82, "633 nm": 81, "650 nm": 80}, "permittivity_at_633_nm": {"ε1": -30, "ε2": 26}, "interband_ε2": {"0.5 eV": 145, "0.75 eV": 107, "1 eV": 87, "1.25 eV": 57, "1.5 eV": 39, "2 eV": 24, "3 eV": 9.8, "5 eV": 2.7}, "plasmonic_quality_−ε1/ε2_at_633_nm": 1.2, "colour_CIELAB": {"L*": 92, "a*": -1, "b*": 3, "C*": 3}, "sunlight_absorbed_by_an_opaque_piece_percent": 19, "daylight_through_a_10_nm_film_percent": 16, "width_of_hyperbolic_range_eV": 0.0, "absorption_of_a_small_sphere_in_water_um2_per_um3": {"400 to 700 nm": 8.4, "700 to 1350 nm": 1.9}, "mean_interband_ε2_from_800_to_2500_nm": 84}, "ground_state": {"method": "r²SCAN", "program": "dft", "energy_above_hull_meV_per_atom": 114, "magnetic_order": "none"}, "notes_on_the_results": {"notes": ["The free electrons' plasma energy is 5.85 eV (5.5 across c and 6.5 along c). The plasmon is given for light polarised along c, where the crystal conducts best. With the transitions between bands, the lowest plasmon lies at 11.67 eV, where that polarisation's ε₁ rises through zero and ε₂, with the free electrons' part, is 0.19.", "For light polarised along c, the ε₂ of the transitions between bands is already over 1 at 0.3 eV, the lowest energy that is looked at, so no onset is given. A clear window, in which it stays under 1 just above the plasmon, is looked for only where the plasmon lies under 5 eV.", "At 633 nm, by axis, ε is −27 + 30i across c and −37 + 18i along c. Depending on the polarisation, it reflects 78% across c and 88% along c, a contrast of 10 points.", "The absorption of a small sphere of it in water has no strong, clear peak between 0.5 and 5 eV, but rises to 117 μm² per μm³ by 5 eV. The sphere's plasmon needs ε₁ near −3.5 and a small ε₂."]}, "run_times": {"this_property": ["r²SCAN single point with independent-particle optics (9 atoms, 375 k-points, 66 empty bands): 51 min on 4 vCPUs (AMD EPYC)."]}}